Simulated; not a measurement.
{"formula": "Ca4Zn3", "space_group": "R-3m", "property": "relaxed structure and formation energy", "method": {"name": "r²SCAN", "program": "dft", "known_error": "On alloys and other crystals with few anions or none in our tests, it missed measured formation enthalpies by 0.05 eV per atom and volumes by 1.5% on average. Its competing phases and elements may have used any of our builds. Put on one zero, their energies agreed within 0.13 meV per atom in nine of ten, but about one magnetic run in fifty ended in another state."}, "notes": ["A learned potential took the relaxation's first steps, and DFT finished it. No distortion of lower symmetry was looked for, except any that an order of spins or orbitals brings, so the crystal may be unstable against one.", "The hull is built from a list of measured and predicted phases of these elements, in the same method. Most of those were relaxed by a learned potential and then loosely by DFT, which in a few left the potential's cell as it was.", "The states at the Fermi level are averaged over about 0.1 eV.", "A label such as Ca1 counts that element's sites, in the structure's order.", "The formation energy is relative to fcc Ca and hcp Zn.", "Our list of phases has no other structure of this formula, so none was compared."], "structure": {"cell": {"a": 5.185, "c": 25.032}, "sites": [["Ca", "6c", 0, 0, 0.1247], ["Ca", "6c", 0, 0, 0.3755], ["Zn", "3a", 0, 0, 0], ["Zn", "6c", 0, 0, 0.2525]], "relaxed_in": "r²SCAN", "before_relaxation": {"source": "a calculated one from the Alexandria database", "space_group": "R-3m", "cell": {"a": 5.23, "c": 25.107}, "sites": [["Ca", "6c", 0, 0, 0.1248], ["Ca", "6c", 0, 0, 0.3758], ["Zn", "3a", 0, 0, 0], ["Zn", "6c", 0, 0, 0.2519]]}}, "values": {"formation_energy_eV_per_atom": -0.16, "energy_above_hull_meV_per_atom": 57, "cohesive_energy_eV_per_atom": 1.98, "band_gap_eV": 0.0, "states_at_fermi_level_per_eV_per_atom": 0.52, "unenhanced_sommerfeld_coefficient_mJ_per_K2_per_mol_of_atoms": 1.22, "density_g_per_cm3": 3.05, "volume_Å3_per_atom": 27.75, "magnetic_order": "none", "dimensions_of_bonding": 3, "is_polar": false, "nearest_neighbours_Å": {"Ca–Zn": 3.08}, "neighbours": {"Ca1": "5 Zn (1 at 3.12, 3 at 3.19 and 1 at 3.20 Å) and 6 Ca (3 at 3.64 and 3 at 3.66 Å)", "Ca2": "7 Zn (1 at 3.08, 3 at 3.15 and 3 at 3.17 Å) and 6 Ca (3 at 3.64 and 3 at 3.66 Å)", "Zn1": "8 Ca (2 at 3.12 and 6 at 3.17 Å)", "Zn2": "8 Ca at 3.08 to 3.20 Å"}, "shortest_distances_of_other_pairs_Å": {"Zn–Zn": 3.61}, "lowest_mixture_of_other_formulas": [{"formula": "Ca5Zn3", "space_group": "I4/mcm", "share_of_atoms": 0.571, "formation_energy_eV_per_atom": -0.191, "structure_is_from": "the Materials Project"}, {"formula": "CaZn", "space_group": "Pnma", "share_of_atoms": 0.429, "formation_energy_eV_per_atom": -0.252, "structure_is_by_analogy": true}], "energy_above_that_mixture_meV_per_atom": 57}, "notes_on_the_results": {"notes": ["The relaxed crystal is itself among the listed phases, one from Alexandria.", "No lower state came from starting with parallel or opposed spins."]}, "run_times": {"relaxation_and_ground_state": ["The learned potential PET-MAD, first guess at the structure, which DFT may not use (7 atoms): 15 s on 4 vCPUs (AMD EPYC).", "r²SCAN single point, 10 runs: from 6 s (7 atoms, 200 k-points, light settings) to 48 s (14 atoms, 98 k-points, spin-polarised, light settings) on 4 vCPUs (AMD EPYC), summing to 2.7 min.", "r²SCAN single point, 2 runs (14 atoms, 100 k-points, spin-polarised, light settings): 10 to 18 s each on 16 vCPUs (AMD EPYC).", "r²SCAN relaxation (7 atoms, 196 k-points, 4 steps): 13 s on 4 vCPUs (AMD EPYC).", "r²SCAN single point with band energies (7 atoms, 256 k-points, bands at 150 k-points): 8 s on 16 vCPUs (AMD EPYC).", "Together these used 22 vCPU-minutes."]}}